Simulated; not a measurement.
{"formula": "Ba5Yb8Zn4O21", "space_group": "I4/m", "property": "band gap", "method": {"name": "HSE06, without phonons or spin–orbit coupling", "program": "dft", "known_error": "We have no test on such magnets, and in our tests on 44 magnetic insulators of 3d metals HSE06 missed the measured gap by 0.7 eV on average."}, "notes": ["Spin–orbit coupling, which is left out, splits a partly filled f shell, and may change this gap markedly.", "Coordinates of k are in the reciprocal axes of the conventional cell.", "The remaining notes are on the crystal's structure and ground state.", "r²SCAN binds trivalent Yb too weakly, by about 0.6 eV for each Yb atom beyond its usual error, and divalent YbCl₂ by 0.4, in our tests against measurement. It also puts Yb's filled 4f levels too high, which narrows the gap of a compound of divalent Yb or closes it.", "r²SCAN can choose the wrong magnetic order, or give one to a crystal that really has none."], "caution": "The crystal's structure or ground state is in some doubt; see the notes after the results.", "values": {"band_gap_eV": 4.23, "gap_type": "indirect, but nearly direct", "valence_top_at": "zone-boundary point k = (1, 0, 0)", "conduction_bottom_at": "zone-boundary point k = (0.5, 0, 0.5)", "least_direct_gap_eV": 4.25, "least_direct_gap_at": "zone-boundary point k = (1, 0, 0)", "band_gap_with_spin_orbit_eV": null}, "structure": {"cell": {"a": 13.624, "c": 5.646}, "sites": [["Ba", "2a", 0, 0, 0], ["Ba", "8h", 0.1403, 0.4644, 0], ["Yb", "8h", 0.1678, 0.7513, 0], ["Yb", "8h", 0.3584, 0.5883, 0], ["Zn", "8h", 0.0411, 0.2497, 0], ["O", "2b", 0, 0, 0.5], ["O", "8h", 0.0383, 0.6294, 0], ["O", "16i", 0.0481, 0.8223, 0.2502], ["O", "16i", 0.1481, 0.2572, 0.2486]], "relaxed_in": "r²SCAN", "starting_structure": "a measured one from the Crystallography Open Database"}, "ground_state": {"method": "r²SCAN", "program": "dft", "energy_above_hull_meV_per_atom": 0, "band_gap_eV": 0.67, "band_gap_with_spin_orbit_eV": 0.63, "magnetic_order": "antiferromagnetic", "kind_of_order_is_decided_in_this_method": false}, "notes_on_the_results": {"notes": ["HSE06 with spin–orbit coupling isn't set up here for magnets. The change that the coupling makes in r²SCAN would leave a gap of 4.19 eV, but what it does to this partly filled shell there needn't hold in HSE06.", "The remaining notes are on the crystal's structure and ground state.", "The magnetic order is undecided, since the lowest states are too close to rank with confidence."]}, "run_times": {"this_property": ["HSE06 single point with band energies (38 atoms, 24 k-points, bands at 3 k-points, spin-polarised): 26 min on 32 vCPUs (AMD EPYC)."]}}